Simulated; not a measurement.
{"formula": "TaCrNi", "space_group": "Amm2", "property": "relaxed structure and formation energy", "method": {"name": "r²SCAN", "program": "dft", "known_error": "On magnetic metals in our tests, it missed measured formation enthalpies by 0.08 eV per atom and volumes by 2% on average. Its competing phases and elements may have used any of our builds. Put on one zero, their energies agreed within 0.13 meV per atom in nine of ten, but about one magnetic run in fifty ended in another state."}, "notes": ["A learned potential took the relaxation's first steps, and DFT finished it. No distortion of lower symmetry was looked for, except any that an order of spins or orbitals brings, so the crystal may be unstable against one.", "The values with spin–orbit coupling rest on a further run, with no atom moved and the spins started along c. All the others leave it out.", "The hull is built from a list of measured and predicted phases of these elements, in the same method. Most of those were relaxed by a learned potential and then loosely by DFT, which in a few left the potential's cell as it was.", "In our tests the cohesive energies of 22 transition metals missed by 0.4 eV per atom on average, and a compound carries its elements' errors in proportion.", "The states at the Fermi level are averaged over about 0.1 eV.", "A label such as Ta1 counts that element's sites, in the structure's order.", "The formation energy is relative to bcc Ta, antiferromagnetic bcc Cr and ferromagnetic fcc Ni.", "Our list of phases has no other structure of this formula, so none was compared.", "The relaxed crystal is itself among the listed phases, one from the Materials Project.", "r²SCAN puts the magnetic metals Cr, Fe and Co too low in energy beside many of their compounds, so one that has been made can seem unstable, most of all where that element is among its competing phases. In our tests, the formation energies of CoSb, Co₂P, Zr₂Co, HfCo₂, FeGe, FeSi and Cr₃Si lay about 0.1 to 0.2 eV per atom above measured ones, but those of Pt's alloys with Cr or Fe (CrPt₃, FePt, FePt₃ and Fe₃Pt) lay about as far below.", "r²SCAN can give a metal moments that are too large, or that the real one lacks, and can choose the wrong order."], "caution": "Some of these results are doubtful; see the notes after them.", "values": {"formation_energy_eV_per_atom": -0.076, "energy_above_hull_meV_per_atom": 116, "cohesive_energy_eV_per_atom": 5.44, "band_gap_eV": 0.0, "states_at_fermi_level_per_eV_per_atom": 0.92, "unenhanced_sommerfeld_coefficient_mJ_per_K2_per_mol_of_atoms": 2.16, "density_g_per_cm3": 12.03, "volume_Å3_per_atom": 13.41, "magnetic_order": "ferrimagnetic", "kind_of_order_is_decided_in_this_method": false, "net_moment_μB_per_formula_unit": 0.59, "formation_energy_with_spin_orbit_eV_per_atom": -0.08, "band_gap_with_spin_orbit_eV": 0.0, "states_at_fermi_level_with_spin_orbit_per_eV_per_atom": 0.9, "dimensions_of_bonding": 3, "is_polar": true, "nearest_neighbours_Å": {"Cr–Cr": 2.34, "Ni–Ni": 2.36, "Cr–Ni": 2.39, "Ta–Ni": 2.81}, "neighbours": {"Ta1": "5 Ni (2 at 2.82, 2 at 2.83 and 1 at 2.84 Å), 7 Cr (2 at 2.83, 4 at 2.85 and 1 at 2.88 Å) and 4 Ta (1 at 2.97 and 3 at 2.98 Å)", "Ta2": "7 Ni at 2.81 to 2.88 Å, 5 Cr (2 at 2.82, 2 at 2.85 and 1 at 2.86 Å) and 4 Ta (1 at 2.92, 1 at 2.97 and 2 at 2.98 Å)", "Cr1": "4 Ni (2 at 2.40, 1 at 2.41 and 1 at 2.47 Å), 2 Cr at 2.49 Å and 6 Ta at 2.82 to 2.88 Å [icosahedron]", "Cr2": "4 Cr (1 at 2.34, 1 at 2.46 and 2 at 2.49 Å), 2 Ni at 2.39 and 2.47 Å and 6 Ta at 2.85 Å [icosahedron]", "Ni1": "6 Cr (2 at 2.39 and 4 at 2.47 Å) and 6 Ta (4 at 2.83 and 2 at 2.88 Å) [icosahedron]", "Ni2 and Ni3": "4 Ni at 2.36 to 2.48 Å, 2 Cr at 2.40 to 2.41 Å and 6 Ta at 2.81 to 2.84 Å [icosahedron]"}, "lowest_mixture_of_other_formulas": [{"formula": "Ta2Ni", "space_group": "I4/mcm", "share_of_atoms": 0.4, "formation_energy_eV_per_atom": -0.253, "structure_is_from": "the Materials Project"}, {"formula": "Cr", "share_of_atoms": 0.333}, {"formula": "TaNi3", "space_group": "I4/mmm", "share_of_atoms": 0.267, "formation_energy_eV_per_atom": -0.341, "structure_is_from": "the Materials Project"}], "energy_above_that_mixture_meV_per_atom": 116}, "structure": {"cell": {"a": 7.929, "b": 4.808, "c": 8.445}, "sites": [["Ta", "4c", 0.1882, 0, 0], ["Ta", "4c", 0.3159, 0, 0.3305], ["Cr", "4c", 0.2559, 0, 0.6644], ["Cr", "4d", 0, 0.2438, 0.2515], ["Ni", "2a", 0, 0, 0.4982], ["Ni", "2b", 0.5, 0, 0.8343], ["Ni", "4e", 0.5, 0.2452, 0.0797]], "relaxed_in": "r²SCAN", "before_relaxation": {"source": "a calculated one from the Materials Project", "space_group": "Amm2", "cell": {"a": 7.878, "b": 4.796, "c": 8.573}, "sites": [["Ta", "4c", 0.1883, 0, 0], ["Ta", "4c", 0.3119, 0, 0.3276], ["Cr", "4c", 0.2492, 0, 0.6656], ["Cr", "4d", 0, 0.2489, 0.247], ["Ni", "2a", 0, 0, 0.4909], ["Ni", "2b", 0.5, 0, 0.8325], ["Ni", "4e", 0.5, 0.2472, 0.0804]]}}, "notes_on_the_results": {"notes": ["The magnetic order is undecided, since the lowest states are too close to rank with confidence.", "In its magnetic order, a distortion shifts atoms by up to 0.06 Å, which is averaged out in the structure that is given."]}, "run_times": {"relaxation_and_ground_state": ["The learned potential PET-OMat, first guess at the structure, which DFT may not use (12 atoms): 9 s on 4 vCPUs (AMD EPYC).", "r²SCAN single point (12 atoms, 75 k-points, spin-polarised): 1.9 min on 4 vCPUs (AMD EPYC).", "r²SCAN single point (12 atoms, 256 k-points, spin-polarised, light settings): 3.5 min on 16 vCPUs (AMD EPYC).", "r²SCAN relaxation, 6 runs (spin-polarised): from 40 s (12 atoms, 256 k-points, 7 steps) to 2.2 min (24 atoms, 128 k-points, 7 steps) on 16 vCPUs (AMD EPYC), summing to 8.3 min.", "r²SCAN single point (12 atoms, 320 k-points, light settings): 23 s on 4 vCPUs (AMD EPYC).", "r²SCAN single point, 30 runs (spin-polarised): from 15 s (12 atoms, 320 k-points, light settings) to 2.0 min (24 atoms, 384 k-points) on 16 vCPUs (AMD EPYC), summing to 22 min.", "r²SCAN single point with band energies (12 atoms, 768 k-points, bands at 424 k-points, spin-polarised): 88 s on 16 vCPUs (AMD EPYC).", "r²SCAN single point with density of states (12 atoms, 132 k-points, 1,056-point k-mesh for the density of states, spin-polarised): 39 s on 16 vCPUs (AMD EPYC).", "r²SCAN+SOC single point with density of states (12 atoms, 132 k-points, 1,056-point k-mesh for the density of states): 3.0 min on 16 vCPUs (AMD EPYC).", "Together these used 11 vCPU-hours."]}}